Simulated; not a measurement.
{"material": "amorphous SiO₂/largely crystalline HfO₂ with an oxide layer of 50% Ba and 50% La", "family": "dipole layers between amorphous silica and largely crystalline hafnia", "design": {"dopant": "Ba", "codopant": "La", "share": 50}, "added_cations_1e14_per_cm2": {"Ba": 3.63, "La": 3.63}, "method": "Learned potentials made this structure. NEP89 quenched the two films, and PET-MAD relaxed them, and then, with every mass set to 25 u, melted the middle of the stack at 5000 K, held it at 3200 K for 4.5 ps, cooled it to 1400 K in 9 ps and then to 100 K, and relaxed it. r²SCAN at 500 eV (PAW, Γ point, dipole correction) then relaxed it for up to 12 steps, towards 0.12 eV/Å. Atoms tagged 0 stayed where the potentials put them, and those tagged 2 moved as one body. The undoped stacks' and crystalline oxides' values were calculated beforehand in the DFT code, with the same PAW files. A threshold shift is the vacuum step of a blank, which is the same stack with a layer of HfO₂, less this stack's.", "check_against_measurements": "This method missed its check: for six elements, differences between mean shifts were 0.32 V off, where 0.25 was allowed and predicting no change gives 0.44. That supports a large change's direction, and not its size. The other quantities are unchecked. No measured shift was compared for Ba.", "limits": "There is no silicon channel, gate metal or fixed charge, and the layer was put at the interface by hand. The potentials have no explicit long-range electrostatics. PET-MAD's energies favour large dipoles more than r²SCAN's do, so it probably exaggerates differences between layers. The slab's free faces can set its gap. The melt's height is fixed by an assumed volume for each oxide, which the added thickness mostly repeats.", "note": "This is one small glass. Its step scatters from glass to glass by 0.6 to 1.2 V, depending on the layer, so only the mean of many is a prediction. A state's shares are as the DFT code divides it among the atoms, and another division would give other shares.", "zero_of_the_shifts": "The blank only adds HfO₂ to HfO₂, which should shift nothing, yet its vacuum step lies 0.26 ± 0.05 V from that of the stack with no layer, for an unknown cause. So the zero of these shifts is unsure by about that much, and those from the blank were mostly more negative than the measured ones.", "threshold_shift_of_all_cells_V": {"mean": -1.017, "standard_error": 0.071, "cells": 128, "mean_from_the_stack_with_no_layer": -0.752}, "r2SCAN": {"vacuum_step_hafnia_less_silica_eV": -0.176, "slab_gap_eV": 3.817, "highest_filled_state_shares": {"O": 0.94, "Si": 0.0, "Hf": 0.04, "La": 0.02, "Ba": 0.0}, "lowest_empty_state_shares": {"O": 0.6, "Si": 0.06, "Hf": 0.15, "La": 0.04, "Ba": 0.15}, "threshold_shift_V": -1.748, "largest_force_left_eV_per_angstrom": 0.104, "dopants": {"Ba": {"effective_coordination_number": 5.48, "oxygen_bond_angstrom": 2.716, "share_of_its_oxygens_on_Si": 0.67, "share_of_its_oxygens_on_Hf": 0.39}, "La": {"effective_coordination_number": 6.06, "oxygen_bond_angstrom": 2.433, "share_of_its_oxygens_on_Si": 0.23, "share_of_its_oxygens_on_Hf": 0.82}}, "Si_O_Si_bridges": 43, "oxygens_on_one_Si": 10, "O_O_bonds": 0}, "structure_from_the_learned_potentials": {"cell_angstrom": [10.5, 10.5, 30.0], "elements": "O O O O O Si O Si O O O O Si O Si O Si O Si O O O O Si O Si Si Si O Si O O O Si O Si Si O Si Si O O Si O O Si O Si O O O O O O O Si Si O O O O Si O O O O O O Si O O Si O O O O Hf O Hf Hf Hf Hf O O O O O O O Hf O O O O O O Hf O Hf Hf O O O O O O Hf O O O O Hf O Hf O O O Hf O Hf O O O O Hf O O O O O Hf Hf Hf O O Hf Hf O O Hf O Hf Hf Hf La Ba Ba O La O O O O La Ba O O La O O Ba O", "tags": "111010001010100110011111111010010001111111010010001100111010000001000010112111222221212221211121221211112122112121212222221122122212111112112112111111111111111111", "positions_angstrom": [[4.139, 1.857, 10.498], [2.693, 7.763, 10.174], [5.712, 3.461, 12.029], [7.817, 4.798, 8.215], [4.771, 5.088, 13.937], [1.522, 1.25, 6.464], [5.402, 3.393, 7.958], [4.64, 0.647, 6.595], [7.602, 10.228, 11.015], [2.52, 8.545, 5.644], [4.181, 4.43, 10.052], [1.077, 5.396, 6.945], [4.352, 0.489, 9.644], [9.558, 6.74, 8.176], [8.636, 4.002, 7.058], [6.209, 8.009, 11.835], [1.906, 6.696, 11.089], [3.071, 0.876, 6.35], [10.462, 2.067, 8.817], [5.76, 6.099, 16.49], [0.12, 9.326, 13.634], [7.704, 6.692, 10.155], [9.365, 1.408, 12.131], [7.46, 6.968, 11.747], [9.387, 1.051, 9.474], [10.144, 8.517, 12.332], [6.24, 9.66, 11.718], [1.106, 8.886, 6.361], [8.699, 7.77, 12.429], [4.436, 5.568, 5.963], [0.708, 10.421, 5.901], [0.688, 2.871, 10.05], [4.964, 9.688, 5.961], [10.241, 6.297, 6.756], [1.336, 2.779, 5.858], [7.342, 9.717, 17.425], [2.15, 4.571, 13.006], [10.152, 9.658, 11.11], [4.328, 3.303, 11.227], [9.064, 0.385, 10.934], [1.491, 5.46, 10.114], [6.958, 3.661, 14.412], [2.011, 4.146, 6.491], [0.626, 7.397, 11.721], [1.316, 8.785, 7.988], [4.153, 4.334, 8.442], [0.69, 4.226, 12.256], [5.995, 3.208, 6.433], [0.04, 7.7, 5.978], [4.352, 5.691, 7.583], [9.477, 4.89, 10.191], [8.479, 10.301, 16.454], [7.597, 3.036, 6.328], [9.241, 5.176, 6.089], [2.881, 10.282, 9.496], [0.416, 4.366, 10.652], [6.101, 4.475, 13.309], [9.753, 3.099, 7.799], [5.989, 10.22, 13.174], [5.626, 4.54, 5.569], [3.855, 8.33, 7.883], [4.02, 8.399, 6.253], [4.667, 7.1, 5.517], [5.421, 1.825, 5.829], [1.115, 1.322, 8.009], [5.139, 9.964, 10.575], [2.792, 3.655, 7.844], [5.012, 0.698, 8.179], [2.661, 8.774, 8.905], [3.067, 4.83, 5.449], [3.081, 3.372, 12.297], [8.626, 5.834, 9.144], [2.795, 1.046, 17.105], [5.732, 5.581, 20.829], [2.261, 2.033, 24.55], [0.481, 8.109, 18.616], [2.122, 6.761, 19.058], [7.24, 0.288, 18.712], [7.51, 8.431, 24.123], [2.259, 5.844, 23.028], [0.51, 8.432, 24.126], [0.51, 3.18, 24.125], [7.511, 6.958, 22.735], [0.942, 2.975, 18.619], [0.509, 9.682, 22.541], [7.132, 3.01, 18.441], [0.511, 1.709, 22.735], [5.761, 7.286, 24.549], [0.511, 4.432, 22.542], [3.899, 9.362, 20.481], [9.258, 9.725, 24.496], [1.901, 6.185, 16.964], [2.268, 5.571, 20.868], [0.443, 5.553, 19.068], [9.259, 2.033, 24.549], [2.329, 3.008, 20.7], [4.011, 8.43, 24.126], [7.509, 1.708, 22.735], [5.768, 1.74, 19.359], [5.759, 5.844, 23.027], [7.655, 5.607, 18.833], [4.117, 2.835, 18.835], [5.742, 8.483, 20.409], [2.184, 8.246, 20.577], [2.26, 7.284, 24.551], [9.226, 0.274, 20.855], [5.759, 0.595, 23.025], [9.26, 7.284, 24.55], [5.929, 0.452, 20.954], [2.286, 0.302, 20.845], [4.008, 4.43, 22.544], [0.448, 9.496, 20.336], [7.51, 9.681, 22.539], [0.453, 5.197, 16.008], [4.008, 9.68, 22.542], [5.826, 3.1, 20.77], [2.258, 9.726, 24.499], [2.259, 0.595, 23.026], [0.51, 6.958, 22.736], [9.26, 0.596, 23.024], [5.76, 2.035, 24.55], [5.759, 4.476, 24.501], [7.73, 8.391, 18.317], [9.188, 5.609, 20.899], [7.51, 3.18, 24.126], [4.01, 1.708, 22.736], [1.919, 4.32, 14.568], [4.01, 6.957, 22.739], [7.508, 4.431, 22.542], [2.257, 4.475, 24.502], [7.54, 4.289, 20.396], [9.26, 5.845, 23.026], [7.552, 9.553, 20.463], [2.669, 6.019, 12.381], [9.249, 3.129, 20.206], [2.332, 1.586, 19.109], [4.005, 4.255, 20.446], [9.259, 4.474, 24.499], [4.218, 0.266, 19.046], [3.786, 9.855, 17.119], [5.76, 9.726, 24.498], [0.565, 4.085, 20.423], [9.337, 6.807, 19.058], [4.01, 3.18, 24.126], [9.447, 1.872, 18.207], [1.325, 1.09, 12.365], [7.794, 1.192, 14.199], [9.459, 6.356, 16.968], [5.662, 6.912, 18.674], [7.055, 5.679, 12.634], [5.826, 9.588, 16.764], [9.677, 3.576, 16.312], [2.838, 8.932, 15.672], [0.518, 8.382, 15.934], [4.845, 7.579, 14.44], [9.192, 8.287, 20.483], [0.216, 6.581, 14.698], [7.664, 4.775, 16.534], [3.779, 5.506, 18.831], [3.578, 8.327, 18.476], [3.848, 4.215, 16.464], [0.662, 0.314, 18.835]]}, "structure_after_r2SCAN": {"cell_angstrom": [10.5, 10.5, 30.0], "elements": "O O O O O Si O Si O O O O Si O Si O Si O Si O O O O Si O Si Si Si O Si O O O Si O Si Si O Si Si O O Si O O Si O Si O O O O O O O Si Si O O O O Si O O O O O O Si O O Si O O O O Hf O Hf Hf Hf Hf O O O O O O O Hf O O O O O O Hf O Hf Hf O O O O O O Hf O O O O Hf O Hf O O O Hf O Hf O O O O Hf O O O O O Hf Hf Hf O O Hf Hf O O Hf O Hf Hf Hf La Ba Ba O La O O O O La Ba O O La O O Ba O", "tags": "111010001010100110011111111010010001111111010010001100111010000001000010112111222221212221211121221211112122112121212222221122122212111112112112111111111111111111", "positions_angstrom": [[4.198, 1.83, 10.504], [2.752, 7.745, 10.132], [5.811, 3.435, 11.921], [7.817, 4.798, 8.215], [4.774, 5.317, 13.45], [1.522, 1.25, 6.464], [5.402, 3.393, 7.958], [4.64, 0.647, 6.595], [7.579, 10.507, 11.259], [2.52, 8.545, 5.644], [4.222, 4.439, 10.037], [1.077, 5.396, 6.945], [4.358, 0.471, 9.631], [9.558, 6.74, 8.176], [8.636, 4.002, 7.058], [6.32, 8.093, 11.838], [1.886, 6.65, 10.911], [3.071, 0.876, 6.35], [10.462, 2.067, 8.817], [6.144, 6.681, 15.798], [0.477, 9.327, 13.152], [7.749, 6.78, 10.107], [9.627, 1.354, 12.121], [7.559, 7.053, 11.702], [9.311, 1.129, 9.454], [10.212, 8.492, 12.026], [6.198, 9.733, 11.682], [1.106, 8.886, 6.361], [8.782, 7.815, 12.444], [4.436, 5.568, 5.963], [0.708, 10.421, 5.901], [0.698, 2.861, 10.029], [4.964, 9.688, 5.961], [10.241, 6.297, 6.756], [1.336, 2.779, 5.858], [7.801, 10.337, 16.773], [2.213, 4.669, 12.908], [9.957, 9.541, 10.794], [4.375, 3.296, 11.186], [9.127, 0.428, 10.92], [1.543, 5.369, 9.975], [6.806, 3.846, 14.343], [2.011, 4.146, 6.491], [0.487, 7.28, 11.313], [1.316, 8.785, 7.988], [4.153, 4.334, 8.442], [0.744, 4.278, 12.211], [5.995, 3.208, 6.433], [0.04, 7.7, 5.978], [4.352, 5.691, 7.583], [9.485, 4.889, 10.183], [8.959, 10.831, 15.78], [7.597, 3.036, 6.328], [9.241, 5.176, 6.089], [2.891, 10.272, 9.503], [0.438, 4.348, 10.61], [6.135, 4.606, 13.081], [9.753, 3.099, 7.799], [5.627, 10.296, 13.044], [5.626, 4.54, 5.569], [3.855, 8.33, 7.883], [4.02, 8.399, 6.253], [4.667, 7.1, 5.517], [5.421, 1.825, 5.829], [1.115, 1.322, 8.009], [5.24, 9.894, 10.4], [2.792, 3.655, 7.844], [5.012, 0.698, 8.179], [2.661, 8.774, 8.905], [3.067, 4.83, 5.449], [3.135, 3.431, 12.233], [8.626, 5.834, 9.144], [3.432, 1.874, 16.358], [6.199, 6.224, 20.117], [2.743, 2.705, 23.84], [0.915, 8.735, 18.016], [2.62, 7.441, 18.357], [7.715, 0.934, 18.023], [7.992, 9.103, 23.413], [2.741, 6.517, 22.318], [0.992, 9.104, 23.416], [0.992, 3.852, 23.415], [7.992, 7.63, 22.025], [1.463, 3.663, 17.845], [0.991, 10.354, 21.831], [7.587, 3.654, 17.836], [0.993, 2.381, 22.026], [6.243, 7.958, 23.839], [0.993, 5.104, 21.833], [4.391, 10.036, 19.78], [9.74, 10.397, 23.787], [2.433, 6.973, 16.296], [2.694, 6.24, 20.153], [0.926, 6.148, 18.224], [9.741, 2.705, 23.839], [2.767, 3.664, 20.01], [4.493, 9.103, 23.416], [7.991, 2.38, 22.025], [6.237, 2.382, 18.709], [6.241, 6.516, 22.317], [8.09, 6.243, 18.167], [4.595, 3.473, 18.256], [6.214, 9.134, 19.707], [2.692, 8.922, 19.876], [2.742, 7.956, 23.842], [9.716, 0.947, 20.091], [6.241, 1.267, 22.315], [9.742, 7.956, 23.841], [6.378, 1.081, 20.251], [2.764, 0.977, 20.149], [4.49, 5.102, 21.834], [0.933, 10.158, 19.648], [7.991, 10.354, 21.83], [0.91, 5.595, 15.844], [4.49, 10.353, 21.832], [6.306, 3.732, 20.135], [2.739, 10.398, 23.79], [2.741, 1.268, 22.316], [0.992, 7.631, 22.026], [9.742, 1.268, 22.314], [6.242, 2.707, 23.84], [6.241, 5.148, 23.792], [8.183, 9.02, 17.667], [9.727, 6.251, 20.181], [7.992, 3.852, 23.416], [4.492, 2.38, 22.026], [2.143, 4.431, 14.48], [4.492, 7.629, 22.029], [7.99, 5.104, 21.832], [2.739, 5.147, 23.792], [7.993, 4.901, 19.698], [9.742, 6.517, 22.317], [8.027, 10.183, 19.777], [2.65, 6.107, 12.236], [9.75, 3.794, 19.54], [2.805, 2.26, 18.43], [4.483, 4.917, 19.776], [9.741, 5.146, 23.789], [4.658, 0.923, 18.32], [4.225, 10.581, 16.383], [6.242, 10.398, 23.789], [1.049, 4.763, 19.714], [9.773, 7.435, 18.45], [4.492, 3.852, 23.417], [9.874, 2.456, 17.616], [1.552, 1.178, 12.865], [7.561, 1.416, 13.78], [9.866, 6.999, 16.404], [6.107, 7.551, 17.978], [7.245, 5.679, 12.488], [6.294, 10.309, 16.089], [9.972, 4.122, 15.909], [2.993, 9.815, 15.047], [0.81, 8.715, 15.438], [4.505, 7.798, 14.06], [9.65, 8.942, 19.849], [0.667, 6.703, 14.296], [8.064, 5.423, 15.838], [4.239, 6.137, 18.158], [4.056, 8.994, 17.726], [4.334, 4.534, 15.939], [1.214, 0.941, 18.098]]}, "run_times": ["melt and quench of 2 cells with the learned potential PET-MAD, 64 runs (162 atoms): 1,986 to 5,332 s each on 4 vCPUs (AMD EPYC, Intel Xeon).", "r²SCAN relaxation, 128 runs (162 atoms): 138 to 1,000 s each on 16 vCPUs (AMD EPYC, Intel Xeon).", "HSE06 single point, 4 runs (162 atoms): 457 to 751 s each on 16 vCPUs (AMD EPYC)."]}